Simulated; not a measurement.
{"material": "MoNi₃ on Si(111)", "family": "metallic compounds on silicon and germanium", "design": {"semiconductor": "Si", "face": "(111)", "contact": "MoNi3"}, "name": "MoNi₃ on Si(111)", "semiconductor": "Si", "semiconductor_face": "(111)", "contact": "MoNi3", "contact_structure": "relaxed from COD 1522820", "contact_space_group": "Pmmn", "spin": "none, so any magnetic order is left out", "terminating_element": null, "segregated_element": null, "method": "Periodic cells of alternating semiconductor and contact, each with two interfaces and its own orientation of the contact, which takes the strain. The learned potential PET-MAD chose each cell's endings and arrangement. Our DFT code then relaxed all but the semiconductor's middle in r²SCAN (PAW, 480 eV). A barrier joins r²SCAN's Fermi level to the bulk's HSE06 band edges through the electrostatic potential in that middle, with spin–orbit coupling in the valence edge. It and the interface energy are means of the cell's two interfaces. The interface energy is against the bulk semiconductor and the strained contact, whose strain energy is the learned potential's, at the chemical potentials given, which are in the middle of any range that is left free, and against the pure element for any added atoms. That with no reservoir has each cell at the potentials that favour it least, of those that the two crystals allow. A relaxation has settled once its forces are under 0.12 eV/Å and the next step promises under 0.03 eV, or once they are under 0.35 eV/Å and two steps have gained under 0.03 eV.", "check_against_measurements": {"summary": "This method failed its comparison with measurements on such contacts. Against published barriers of 12 compound contacts on Si and Ge, half of them sputtered nitrides and most with one reading, it was 0.30 eV off (root mean square). The difference between two contacts was 0.36 eV off, which is worse than the 0.26 eV of predicting none, and had the right sign in only 7 of 18 pairs that differ by 0.2 eV or more. Three of the nitrides, including the worst miss, had an amorphous layer at the interface, which the calculation lacks, but it fails without them too. SiGe and interface energies are unchecked. So these values are this method's, and aren't known to be a real contact's.", "properties": {}}, "notes": ["every interface is clean and at 0 K; the search lets the outer 3 to 4 Å of each crystal mix, which for a reactive metal can take up most or all of the contact, as that may be only 11 Å thick", "the search is short and can miss the lowest arrangement, and the barriers have no image lowering or band bending", "the k-mesh is shifted to leave out the zone's centre, so states at a band's very edge aren't sampled; a negative barrier means that the Fermi level lies in the band, and its size is rough", "VASP supplied the band edges' small steps from the k-mesh to the true extrema, and the spin–orbit shift"], "caution": "Some of these results are doubtful; see the notes after them.", "electron_barrier_eV": 0.54, "hole_barrier_eV": 0.58, "hse06_band_gap_eV": 1.12, "interface_energy_J_per_m2": -0.48, "interface_energy_with_no_reservoir_J_per_m2": -0.43, "values_are": "means over the cells", "cells_without_a_result": 0, "barrier_standard_error_eV": 0.08, "barrier_standard_error_is": "from the 0.14 eV by which such a contact's cells usually scatter", "chemical_potentials_against_the_elements_eV": {"Si": 0.0, "Mo": -0.11, "Ni": -0.04}, "cells": [{"contact_face": "(001)", "contact_strains_percent": [2.8, -4.5], "area_angstrom2": 102.5, "formula": "Mo23Ni85Si127", "electron_barrier_eV": 0.58, "hole_barrier_eV": 0.54, "interface_energy_J_per_m2": -0.33, "depth_of_the_deepest_atom_whose_bonding_differs_from_the_bulks_angstrom": 3.9, "k_mesh": [4, 2, 1], "largest_force_eV_per_angstrom": 0.069, "relaxation_settled": true, "thickest_mixed_layer_angstrom": 3.7, "contact_atoms": 108, "contact_atoms_over_3.6_angstrom_from_the_semiconductors": 41, "structure_from_the_learned_potential": {"lattice_angstrom": [[0.0, 6.662, 0.0], [-15.386, 0.0, 0.0], [0.917, -2.064, 35.451]], "species": ["Mo", "Mo", "Ni", "Mo", "Mo", "Mo", "Ni", "Ni", "Ni", "Ni", "Ni", "Ni", "Ni", "Ni", "Ni", "Ni", "Ni", "Ni", "Si", "Ni", "Si", "Si", "Si", "Si", "Ni", "Ni", "Ni", "Si", "Si", "Si", "Ni", "Ni", "Ni", "Ni", "Si", "Si", "Ni", "Si", "Si", "Si", "Ni", "Si", "Si", "Si", "Ni", "Si", "Ni", "Si", "Si", "Si", "Si", "Si", "Si", "Si", "Si", "Si", "Si", "Si", "Si", "Si", "Si", "Si", "Si", "Si", "Si", "Si", "Si", "Si", "Si", "Si", "Si", "Si", "Si", "Si", "Si", "Si", "Si", "Si", "Si", "Si", "Si", "Si", "Si", "Si", "Si", "Si", "Si", "Si", "Si", "Si", "Si", "Si", "Si", "Si", "Si", "Si", "Si", "Si", "Si", "Si", "Si", "Si", "Si", "Si", "Si", "Si", "Si", "Si", "Si", "Si", "Si", "Si", "Si", "Si", "Si", "Si", "Si", "Si", "Si", "Si", "Si", "Si", "Si", "Si", "Si", "Si", "Si", "Si", "Si", "Si", "Si", "Si", "Si", "Si", "Si", "Si", "Si", "Si", "Si", "Si", "Si", "Si", "Si", "Mo", "Si", "Ni", "Si", "Si", "Si", "Si", "Si", "Ni", "Si", "Ni", "Si", "Ni", "Ni", "Ni", "Ni", "Mo", "Mo", "Si", "Si", "Si", "Si", "Ni", "Ni", "Ni", "Ni", "Ni", "Ni", "Si", "Si", "Ni", "Ni", "Ni", "Ni", "Ni", "Ni", "Ni", "Ni", "Ni", "Ni", "Ni", "Ni", "Ni", "Ni", "Ni", "Ni", "Ni", "Mo", "Mo", "Mo", "Mo", "Mo", "Mo", "Mo", "Mo", "Mo", "Mo", "Ni", "Ni", "Ni", "Ni", "Ni", "Ni", "Ni", "Ni", "Ni", "Ni", "Ni", "Ni", "Ni", "Ni", "Ni", "Ni", "Ni", "Ni", "Ni", "Ni", "Ni", "Ni", "Ni", "Ni", "Ni", "Ni", "Ni", "Ni", "Ni", "Ni", "Mo", "Mo", "Mo", "Mo", "Mo"], "cartesian_positions_angstrom": [[-13.649, 6.743, -14.757], [-10.943, 2.592, -14.737], [-15.287, 1.961, -14.697], [-1.518, 4.08, -14.568], [-7.744, 5.368, -14.561], [-4.602, 1.468, -14.468], [-6.159, 3.404, -14.47], [-9.245, 0.7, -14.537], [-3.047, 6.104, -14.426], [-12.265, 4.61, -14.571], [-14.595, 4.273, -13.992], [-5.45, 5.875, -13.798], [-2.211, 1.802, -13.808], [-8.483, 3.028, -13.846], [-0.646, 6.363, -13.761], [-10.046, 4.885, -13.666], [-13.107, 2.293, -13.565], [-3.813, 3.843, -13.612], [-7.026, 1.128, -13.621], [-11.508, 0.231, -13.213], [-13.192, 5.286, -12.623], [-9.994, 1.884, -12.572], [-0.189, 2.487, -12.561], [-2.221, 5.358, -12.311], [-8.793, 6.553, -12.237], [-14.394, 0.59, -12.163], [-11.604, 3.592, -11.971], [-3.625, 2.097, -11.993], [-7.817, 4.391, -12.051], [-5.561, 5.289, -11.694], [-5.534, 0.917, -11.752], [-0.084, 4.58, -11.715], [-1.607, 0.925, -11.559], [-7.811, 2.148, -11.577], [-10.559, 5.463, -11.389], [-12.641, 1.685, -11.348], [-3.751, 4.185, -11.073], [-5.788, 3.004, -10.692], [-3.619, 6.607, -10.638], [-1.688, 3.242, -10.648], [-12.608, 6.172, -10.613], [-7.302, 0.183, -10.54], [-9.718, 3.191, -10.52], [-13.554, 3.949, -10.508], [-10.568, 0.927, -10.573], [-15.309, 6.398, -10.373], [-8.747, 5.187, -10.001], [-11.593, 0.026, -8.487], [-5.748, 3.28, -8.322], [-3.8, 6.629, -8.273], [-1.868, 3.305, -8.28], [-13.457, 3.38, -8.221], [-7.706, 6.666, -8.216], [-9.65, 3.395, -8.184], [-15.367, 6.663, -8.091], [-9.673, 1.111, -7.508], [-7.651, 4.424, -7.488], [-3.822, 4.402, -7.499], [-5.731, 1.081, -7.475], [-13.417, 1.141, -7.469], [-11.559, 4.534, -7.457], [-1.928, 1.111, -7.441], [-15.379, 4.43, -7.416], [-5.77, 1.11, -5.104], [-7.693, 4.442, -5.104], [-1.923, 1.11, -5.104], [-3.846, 4.442, -5.104], [-13.462, 1.11, -5.104], [0.0, 4.442, -5.104], [-9.616, 1.11, -5.104], [-11.539, 4.442, -5.104], [-3.846, 2.221, -4.318], [-5.77, 5.552, -4.318], [0.0, 2.221, -4.318], [-1.923, 5.552, -4.318], [-11.539, 2.221, -4.318], [-13.462, 5.552, -4.318], [-7.693, 2.221, -4.318], [-9.616, 5.552, -4.318], [-3.846, 2.221, -1.963], [-5.77, 5.552, -1.963], [0.0, 2.221, -1.963], [-1.923, 5.552, -1.963], [-11.539, 2.221, -1.963], [-13.462, 5.552, -1.963], [-7.693, 2.221, -1.963], [-9.616, 5.552, -1.963], [-1.923, 3.331, -1.178], [-3.846, 0.0, -1.178], [-13.462, 3.331, -1.178], [0.0, 6.662, -1.178], [-9.616, 3.331, -1.178], [-11.539, 6.662, -1.178], [-5.77, 3.331, -1.178], [-7.693, 6.662, -1.178], [-1.923, 3.331, 1.178], [-3.846, 6.662, 1.178], [-13.462, 3.331, 1.178], [0.0, 6.662, 1.178], [-9.616, 3.331, 1.178], [-11.539, 6.662, 1.178], [-5.77, 3.331, 1.178], [-7.693, 6.662, 1.178], [0.0, 4.442, 1.963], [-1.923, 1.11, 1.963], [-11.539, 4.442, 1.963], [-13.462, 1.11, 1.963], [-7.693, 4.442, 1.963], [-9.616, 1.11, 1.963], [-3.846, 4.442, 1.963], [-5.77, 1.11, 1.963], [0.0, 4.442, 4.318], [-1.923, 1.11, 4.318], [-11.539, 4.442, 4.318], [-13.462, 1.11, 4.318], [-7.693, 4.442, 4.318], [-9.616, 1.11, 4.318], [-3.846, 4.442, 4.318], [-5.77, 1.11, 4.318], [-13.462, 5.552, 5.104], [0.0, 2.221, 5.104], [-9.616, 5.552, 5.104], [-11.539, 2.221, 5.104], [-5.77, 5.552, 5.104], [-7.693, 2.221, 5.104], [-1.923, 5.552, 5.104], [-3.846, 2.221, 5.104], [-5.825, 5.493, 7.395], [-13.483, 5.481, 7.438], [-1.918, 5.554, 7.439], [-15.362, 2.184, 7.436], [-3.956, 2.213, 7.467], [-9.606, 5.562, 7.485], [-11.566, 2.257, 7.531], [-7.639, 2.257, 7.539], [-1.949, 3.29, 8.008], [-3.921, 6.62, 8.094], [-7.659, 0.017, 8.259], [-9.602, 3.339, 8.293], [-11.519, 0.021, 8.323], [-15.404, 6.645, 8.361], [-13.531, 3.31, 8.462], [-5.743, 3.403, 8.524], [-13.384, 5.845, 9.955], [-1.126, 3.34, 10.139], [-7.43, 2.647, 10.189], [-4.658, 6.221, 10.271], [-7.072, 0.233, 10.547], [-12.956, 1.557, 10.571], [-10.83, 5.873, 10.554], [-0.682, 5.81, 10.638], [-14.308, 3.406, 10.624], [-9.736, 3.606, 10.636], [-4.967, 3.933, 10.687], [-3.301, 2.313, 10.808], [-5.331, 1.497, 11.497], [-8.42, 5.357, 11.641], [-2.258, 4.142, 11.954], [-11.326, 2.484, 11.853], [-1.093, 1.678, 11.977], [-3.121, 6.553, 12.116], [-12.714, 4.428, 12.01], [-14.353, 0.156, 12.112], [-6.769, 3.477, 12.114], [-9.756, 0.703, 12.146], [-5.96, 5.727, 12.347], [-12.079, 0.086, 12.408], [-8.944, 2.929, 12.604], [-7.514, 1.012, 12.618], [-13.684, 2.242, 12.702], [-10.547, 4.781, 12.663], [-15.302, 3.849, 12.845], [-4.423, 4.142, 12.942], [-0.864, 5.898, 12.952], [-3.375, 2.122, 13.072], [-13.791, 5.492, 13.93], [-5.882, 2.388, 14.009], [-4.494, 0.317, 14.167], [-7.484, 4.383, 14.073], [-9.057, 6.27, 14.064], [-10.599, 1.601, 14.087], [-12.144, 3.564, 14.104], [-2.845, 5.033, 14.282], [-1.458, 2.961, 14.281], [-15.22, 0.966, 14.245], [-2.166, 0.65, 14.763], [-11.4, 5.895, 14.777], [-8.236, 1.991, 14.847], [-5.223, 4.724, 14.997], [-14.464, 3.224, 14.954], [-6.773, 0.028, 14.928], [-12.879, 1.201, 14.89], [-9.793, 3.919, 14.92], [-0.563, 5.26, 15.226], [-3.75, 2.689, 15.291], [-9.812, 0.609, 16.269], [-6.75, 3.306, 16.34], [-0.66, 1.939, 16.42], [-12.915, 4.61, 16.285], [-3.659, 6.024, 16.432], [-11.374, 2.597, 16.312], [-8.265, 5.291, 16.351], [-2.155, 3.989, 16.576], [-14.443, 6.66, 16.453], [-5.254, 1.272, 16.507], [-9.07, 2.988, 17.197], [-6.008, 5.66, 17.235], [-15.197, 4.217, 17.283], [-12.12, 0.275, 17.067], [-2.943, 1.653, 17.357], [-10.567, 4.917, 17.087], [-7.552, 0.99, 17.197], [-1.362, 6.291, 17.325], [-13.663, 2.25, 17.17], [-4.485, 3.703, 17.369], [-12.123, 3.601, 18.492], [-9.053, 6.273, 18.545], [-2.943, 5.013, 18.743], [-15.231, 0.999, 18.644], [-6.027, 2.327, 18.664], [-10.572, 1.617, 18.494], [-7.533, 4.275, 18.616], [-1.378, 2.958, 18.715], [-13.67, 5.601, 18.54], [-4.446, 0.308, 18.707], [-8.356, 1.961, 19.463], [-5.258, 4.692, 19.478], [-14.392, 3.298, 19.413], [-11.364, 5.928, 19.113], [-2.139, 0.654, 19.507], [-9.87, 3.998, 19.532], [-6.773, 6.664, 19.425], [-0.601, 5.261, 19.5], [-12.849, 1.232, 19.354], [-3.71, 2.662, 19.594]]}, "structure_relaxed_in_r2scan": {"lattice_angstrom": [[0.0, 6.662, 0.0], [-15.386, 0.0, 0.0], [0.945, -2.087, 35.439]], "species": ["Mo", "Mo", "Ni", "Mo", "Mo", "Mo", "Ni", "Ni", "Ni", "Ni", "Ni", "Ni", "Ni", "Ni", "Ni", "Ni", "Ni", "Ni", "Si", "Ni", "Si", "Si", "Si", "Si", "Ni", "Ni", "Ni", "Si", "Si", "Si", "Ni", "Ni", "Ni", "Ni", "Si", "Si", "Ni", "Si", "Si", "Si", "Ni", "Si", "Si", "Si", "Ni", "Si", "Ni", "Si", "Si", "Si", "Si", "Si", "Si", "Si", "Si", "Si", "Si", "Si", "Si", "Si", "Si", "Si", "Si", "Si", "Si", "Si", "Si", "Si", "Si", "Si", "Si", "Si", "Si", "Si", "Si", "Si", "Si", "Si", "Si", "Si", "Si", "Si", "Si", "Si", "Si", "Si", "Si", "Si", "Si", "Si", "Si", "Si", "Si", "Si", "Si", "Si", "Si", "Si", "Si", "Si", "Si", "Si", "Si", "Si", "Si", "Si", "Si", "Si", "Si", "Si", "Si", "Si", "Si", "Si", "Si", "Si", "Si", "Si", "Si", "Si", "Si", "Si", "Si", "Si", "Si", "Si", "Si", "Si", "Si", "Si", "Si", "Si", "Si", "Si", "Si", "Si", "Si", "Si", "Si", "Si", "Si", "Si", "Si", "Mo", "Si", "Ni", "Si", "Si", "Si", "Si", "Si", "Ni", "Si", "Ni", "Si", "Ni", "Ni", "Ni", "Ni", "Mo", "Mo", "Si", "Si", "Si", "Si", "Ni", "Ni", "Ni", "Ni", "Ni", "Ni", "Si", "Si", "Ni", "Ni", "Ni", "Ni", "Ni", "Ni", "Ni", "Ni", "Ni", "Ni", "Ni", "Ni", "Ni", "Ni", "Ni", "Ni", "Ni", "Mo", "Mo", "Mo", "Mo", "Mo", "Mo", "Mo", "Mo", "Mo", "Mo", "Ni", "Ni", "Ni", "Ni", "Ni", "Ni", "Ni", "Ni", "Ni", "Ni", "Ni", "Ni", "Ni", "Ni", "Ni", "Ni", "Ni", "Ni", "Ni", "Ni", "Ni", "Ni", "Ni", "Ni", "Ni", "Ni", "Ni", "Ni", "Ni", "Ni", "Mo", "Mo", "Mo", "Mo", "Mo"], "cartesian_positions_angstrom": [[-13.702, 6.724, -14.751], [-10.974, 2.617, -14.759], [-15.31, 1.947, -14.659], [-1.566, 4.085, -14.563], [-7.78, 5.36, -14.536], [-4.64, 1.46, -14.461], [-6.195, 3.373, -14.514], [-9.285, 0.721, -14.558], [-3.076, 6.1, -14.423], [-12.315, 4.629, -14.593], [-14.634, 4.24, -13.968], [-5.472, 5.865, -13.79], [-2.271, 1.81, -13.815], [-8.497, 3.018, -13.846], [-0.695, 6.348, -13.767], [-10.095, 4.856, -13.645], [-13.126, 2.304, -13.574], [-3.838, 3.848, -13.638], [-7.068, 1.106, -13.612], [-11.576, 0.228, -13.14], [-13.217, 5.223, -12.604], [-10.026, 1.902, -12.606], [-0.242, 2.481, -12.545], [-2.258, 5.328, -12.302], [-8.87, 6.572, -12.261], [-14.422, 0.545, -12.197], [-11.622, 3.551, -11.925], [-3.692, 2.118, -11.981], [-7.884, 4.4, -12.054], [-5.649, 5.303, -11.682], [-5.586, 0.928, -11.748], [-0.133, 4.569, -11.697], [-1.676, 0.94, -11.588], [-7.871, 2.154, -11.54], [-10.572, 5.439, -11.339], [-12.771, 1.687, -11.31], [-3.834, 4.222, -11.068], [-5.813, 2.999, -10.69], [-3.645, 6.599, -10.646], [-1.769, 3.261, -10.648], [-12.628, 6.137, -10.625], [-7.372, 0.163, -10.561], [-9.77, 3.16, -10.477], [-13.621, 3.922, -10.489], [-10.662, 0.973, -10.655], [-15.446, 6.429, -10.402], [-8.727, 5.1, -9.958], [-11.608, 0.037, -8.497], [-5.762, 3.271, -8.316], [-3.799, 6.629, -8.282], [-1.892, 3.31, -8.275], [-13.468, 3.401, -8.196], [-7.723, 6.671, -8.221], [-9.659, 3.387, -8.146], [-15.375, 6.674, -8.117], [-9.693, 1.102, -7.498], [-7.663, 4.42, -7.477], [-3.842, 4.405, -7.5], [-5.738, 1.063, -7.474], [-13.428, 1.144, -7.473], [-11.565, 4.553, -7.449], [-1.928, 1.111, -7.44], [-15.403, 4.438, -7.416], [-5.77, 1.11, -5.104], [-7.693, 4.442, -5.104], [-1.923, 1.11, -5.104], [-3.846, 4.442, -5.104], [-13.462, 1.11, -5.104], [0.0, 4.442, -5.104], [-9.616, 1.11, -5.104], [-11.539, 4.442, -5.104], [-3.846, 2.221, -4.318], [-5.77, 5.552, -4.318], [0.0, 2.221, -4.318], [-1.923, 5.552, -4.318], [-11.539, 2.221, -4.318], [-13.462, 5.552, -4.318], [-7.693, 2.221, -4.318], [-9.616, 5.552, -4.318], [-3.846, 2.221, -1.963], [-5.77, 5.552, -1.963], [0.0, 2.221, -1.963], [-1.923, 5.552, -1.963], [-11.539, 2.221, -1.963], [-13.462, 5.552, -1.963], [-7.693, 2.221, -1.963], [-9.616, 5.552, -1.963], [-1.923, 3.331, -1.178], [-3.846, 0.0, -1.178], [-13.462, 3.331, -1.178], [0.0, 6.662, -1.178], [-9.616, 3.331, -1.178], [-11.539, 6.662, -1.178], [-5.77, 3.331, -1.178], [-7.693, 6.662, -1.178], [-1.923, 3.331, 1.178], [-3.846, 6.662, 1.178], [-13.462, 3.331, 1.178], [0.0, 6.662, 1.178], [-9.616, 3.331, 1.178], [-11.539, 6.662, 1.178], [-5.77, 3.331, 1.178], [-7.693, 6.662, 1.178], [0.0, 4.442, 1.963], [-1.923, 1.11, 1.963], [-11.539, 4.442, 1.963], [-13.462, 1.11, 1.963], [-7.693, 4.442, 1.963], [-9.616, 1.11, 1.963], [-3.846, 4.442, 1.963], [-5.77, 1.11, 1.963], [0.0, 4.442, 4.318], [-1.923, 1.11, 4.318], [-11.539, 4.442, 4.318], [-13.462, 1.11, 4.318], [-7.693, 4.442, 4.318], [-9.616, 1.11, 4.318], [-3.846, 4.442, 4.318], [-5.77, 1.11, 4.318], [-13.462, 5.552, 5.104], [0.0, 2.221, 5.104], [-9.616, 5.552, 5.104], [-11.539, 2.221, 5.104], [-5.77, 5.552, 5.104], [-7.693, 2.221, 5.104], [-1.923, 5.552, 5.104], [-3.846, 2.221, 5.104], [-5.809, 5.502, 7.389], [-13.434, 5.512, 7.453], [-1.911, 5.579, 7.434], [-15.345, 2.214, 7.439], [-3.954, 2.238, 7.469], [-9.593, 5.562, 7.48], [-11.567, 2.264, 7.525], [-7.628, 2.265, 7.524], [-1.945, 3.318, 8.022], [-3.915, 6.635, 8.113], [-7.65, 0.017, 8.247], [-9.593, 3.334, 8.276], [-11.488, 0.033, 8.34], [-15.391, 6.663, 8.359], [-13.511, 3.313, 8.474], [-5.742, 3.418, 8.507], [-13.38, 5.8, 9.971], [-1.12, 3.399, 10.161], [-7.444, 2.598, 10.183], [-4.694, 6.175, 10.278], [-7.05, 0.186, 10.545], [-12.892, 1.519, 10.56], [-10.867, 5.81, 10.576], [-0.703, 5.879, 10.592], [-14.302, 3.318, 10.611], [-9.723, 3.563, 10.633], [-5.058, 3.901, 10.671], [-3.322, 2.371, 10.841], [-5.315, 1.449, 11.571], [-8.511, 5.389, 11.601], [-2.233, 4.115, 12.021], [-11.312, 2.454, 11.838], [-1.104, 1.641, 11.932], [-3.117, 6.547, 12.072], [-12.757, 4.402, 11.991], [-14.348, 0.158, 12.072], [-6.811, 3.446, 12.11], [-9.75, 0.711, 12.14], [-5.991, 5.686, 12.403], [-12.067, 0.065, 12.416], [-8.966, 2.92, 12.64], [-7.523, 0.995, 12.626], [-13.684, 2.234, 12.711], [-10.602, 4.738, 12.67], [-15.328, 3.81, 12.846], [-4.433, 4.068, 12.913], [-0.845, 5.895, 12.92], [-3.339, 2.067, 13.085], [-13.778, 5.478, 13.925], [-5.925, 2.379, 14.016], [-4.505, 0.312, 14.168], [-7.517, 4.364, 14.066], [-9.069, 6.248, 14.045], [-10.616, 1.586, 14.078], [-12.168, 3.538, 14.113], [-2.869, 5.02, 14.282], [-1.465, 2.928, 14.311], [-15.217, 0.937, 14.232], [-2.166, 0.624, 14.888], [-11.408, 5.873, 14.764], [-8.266, 1.971, 14.847], [-5.251, 4.71, 14.953], [-14.474, 3.2, 14.944], [-6.783, 0.02, 14.936], [-12.887, 1.176, 14.91], [-9.813, 3.915, 14.93], [-0.583, 5.232, 15.19], [-3.775, 2.691, 15.27], [-9.828, 0.581, 16.25], [-6.763, 3.28, 16.33], [-0.643, 1.925, 16.426], [-12.919, 4.582, 16.29], [-3.693, 5.976, 16.435], [-11.385, 2.573, 16.305], [-8.278, 5.284, 16.329], [-2.168, 3.961, 16.578], [-14.447, 6.614, 16.439], [-5.265, 1.261, 16.489], [-9.08, 2.964, 17.166], [-6.022, 5.623, 17.213], [-15.203, 4.202, 17.259], [-12.119, 0.234, 17.069], [-2.926, 1.601, 17.309], [-10.586, 4.906, 17.085], [-7.572, 0.982, 17.181], [-1.39, 6.28, 17.287], [-13.668, 2.232, 17.161], [-4.508, 3.684, 17.355], [-12.119, 3.561, 18.5], [-9.056, 6.247, 18.524], [-2.935, 4.976, 18.741], [-15.218, 0.951, 18.64], [-6.037, 2.299, 18.652], [-10.58, 1.605, 18.471], [-7.55, 4.259, 18.605], [-1.39, 2.936, 18.707], [-13.691, 5.587, 18.538], [-4.463, 0.282, 18.687], [-8.351, 1.953, 19.443], [-5.273, 4.668, 19.497], [-14.404, 3.271, 19.39], [-11.382, 5.897, 19.15], [-2.146, 0.626, 19.472], [-9.865, 3.974, 19.521], [-6.793, 6.639, 19.392], [-0.596, 5.239, 19.481], [-12.845, 1.205, 19.34], [-3.713, 2.629, 19.55]]}}, {"contact_face": "(001)", "contact_strains_percent": [5.0, 2.3], "area_angstrom2": 89.7, "formula": "Mo25Ni91Si105", "electron_barrier_eV": 0.47, "hole_barrier_eV": 0.65, "interface_energy_J_per_m2": -0.61, "rough_electron_barriers_at_the_semiconductors_upper_and_lower_faces_from_the_field_in_its_middle_eV": [0.27, 0.67], "depth_of_the_deepest_atom_whose_bonding_differs_from_the_bulks_angstrom": 4.0, "k_mesh": [4, 4, 1], "largest_force_eV_per_angstrom": 0.092, "relaxation_settled": true, "thickest_mixed_layer_angstrom": 3.4, "contact_atoms": 116, "contact_atoms_over_3.6_angstrom_from_the_semiconductors": 55, "structure_from_the_learned_potential": {"lattice_angstrom": [[-1.923, 9.993, 0.0], [-7.693, -6.662, 0.0], [3.489, 4.014, 37.039]], "species": ["Mo", "Mo", "Mo", "Mo", "Ni", "Ni", "Ni", "Ni", "Ni", "Si", "Ni", "Si", "Si", "Ni", "Ni", "Ni", "Si", "Si", "Si", "Si", "Ni", "Ni", "Ni", "Si", "Ni", "Ni", "Si", "Ni", "Ni", "Si", "Si", "Si", "Si", "Si", "Ni", "Ni", "Si", "Si", "Si", "Si", "Si", "Si", "Si", "Si", "Si", "Si", "Si", "Si", "Si", "Si", "Si", "Si", "Si", "Si", "Si", "Si", "Si", "Si", "Si", "Si", "Si", "Si", "Si", "Si", "Si", "Si", "Si", "Si", "Si", "Si", "Si", "Si", "Si", "Si", "Si", "Si", "Si", "Si", "Si", "Si", "Si", "Si", "Si", "Si", "Si", "Si", "Si", "Si", "Si", "Si", "Si", "Si", "Si", "Si", "Si", "Si", "Si", "Si", "Si", "Si", "Si", "Si", "Si", "Si", "Si", "Si", "Si", "Si", "Si", "Si", "Si", "Si", "Si", "Si", "Si", "Si", "Si", "Ni", "Si", "Ni", "Si", "Ni", "Si", "Ni", "Ni", "Ni", "Mo", "Ni", "Ni", "Ni", "Si", "Ni", "Si", "Ni", "Si", "Si", "Ni", "Si", "Ni", "Si", "Si", "Ni", "Ni", "Ni", "Ni", "Ni", "Ni", "Ni", "Ni", "Ni", "Ni", "Ni", "Ni", "Mo", "Mo", "Mo", "Mo", "Mo", "Mo", "Mo", "Mo", "Ni", "Ni", "Ni", "Ni", "Ni", "Ni", "Ni", "Ni", "Ni", "Ni", "Ni", "Ni", "Ni", "Ni", "Ni", "Ni", "Ni", "Ni", "Ni", "Ni", "Ni", "Ni", "Ni", "Ni", "Mo", "Mo", "Mo", "Mo", "Mo", "Mo", "Mo", "Mo", "Ni", "Ni", "Ni", "Ni", "Ni", "Ni", "Ni", "Ni", "Ni", "Ni", "Ni", "Ni", "Ni", "Ni", "Ni", "Ni", "Ni", "Ni", "Ni", "Ni", "Ni", "Ni", "Ni", "Ni", "Mo", "Mo", "Mo", "Mo"], "cartesian_positions_angstrom": [[-5.928, 5.272, -14.032], [-4.982, 0.319, -13.942], [-1.663, 6.248, -13.975], [-0.821, 1.23, -13.856], [-4.576, -2.222, -13.752], [-1.246, 3.729, -13.702], [-2.189, 8.706, -13.758], [-5.712, 2.828, -13.241], [-6.589, -3.768, -13.156], [-7.958, 3.84, -13.175], [-2.707, -0.557, -13.084], [-3.484, 4.433, -13.138], [-7.47, 1.107, -13.11], [-4.015, 6.845, -12.992], [-6.862, -1.212, -12.762], [-3.215, 1.968, -12.863], [-4.708, -1.226, -11.635], [-0.62, 3.027, -11.549], [-4.85, -4.08, -11.775], [-1.286, 5.28, -11.673], [-5.616, 0.904, -11.568], [-1.896, 7.438, -11.542], [-4.892, 4.832, -11.524], [-1.657, 0.758, -11.483], [-7.052, -5.408, -11.304], [-7.581, 2.448, -11.264], [-2.095, -1.672, -11.202], [-6.272, -2.814, -10.73], [-2.734, 3.641, -10.72], [-5.428, 2.97, -10.523], [-7.507, 0.207, -10.515], [-3.397, 5.998, -10.426], [-3.682, 1.296, -10.373], [-1.908, 9.367, -10.283], [-3.708, -2.849, -10.105], [-6.896, 4.705, -9.792], [-5.767, -3.314, -8.525], [-2.015, 3.369, -8.47], [-3.837, 0.148, -8.254], [-3.884, 6.61, -8.198], [-5.788, 3.339, -8.17], [-7.68, -0.04, -8.189], [-0.073, -0.062, -8.057], [-3.904, -2.156, -7.575], [-7.724, -2.295, -7.555], [-7.749, 4.479, -7.512], [-1.942, 1.21, -7.437], [-3.855, 4.404, -7.41], [-5.802, 1.122, -7.425], [-1.944, 7.703, -7.41], [-7.693, -2.221, -5.104], [-1.923, 7.773, -5.104], [-5.77, 1.11, -5.104], [-7.693, 4.442, -5.104], [-1.923, 1.11, -5.104], [-3.846, 4.442, -5.104], [-3.846, -2.221, -5.104], [-5.77, -1.11, -4.318], [-7.693, 2.221, -4.318], [-3.846, 2.221, -4.318], [-5.77, 5.552, -4.318], [-7.693, -4.442, -4.318], [-1.923, 5.552, -4.318], [-1.923, -1.11, -4.318], [-5.77, -1.11, -1.963], [-7.693, 2.221, -1.963], [-3.846, 2.221, -1.963], [-5.77, 5.552, -1.963], [-7.693, -4.442, -1.963], [-1.923, 5.552, -1.963], [-1.923, -1.11, -1.963], [-3.846, 0.0, -1.178], [-5.77, 3.331, -1.178], [-1.923, 3.331, -1.178], [-3.846, 6.662, -1.178], [-5.77, -3.331, -1.178], [-7.693, 0.0, -1.178], [-1.923, 9.993, -1.178], [-3.846, 0.0, 1.178], [-5.77, 3.331, 1.178], [-1.923, 3.331, 1.178], [-3.846, 6.662, 1.178], [-5.77, -3.331, 1.178], [-7.693, 0.0, 1.178], [-1.923, 9.993, 1.178], [-1.923, 1.11, 1.963], [-3.846, 4.442, 1.963], [-7.693, -2.221, 1.963], [-1.923, 7.773, 1.963], [-3.846, -2.221, 1.963], [-5.77, 1.11, 1.963], [-7.693, 4.442, 1.963], [-1.923, 1.11, 4.318], [-3.846, 4.442, 4.318], [-7.693, -2.221, 4.318], [-1.923, 7.773, 4.318], [-3.846, -2.221, 4.318], [-5.77, 1.11, 4.318], [-7.693, 4.442, 4.318], [-7.693, -4.442, 5.104], [-1.923, 5.552, 5.104], [-5.77, -1.11, 5.104], [-7.693, 2.221, 5.104], [-1.923, -1.11, 5.104], [-3.846, 2.221, 5.104], [-5.77, 5.552, 5.104], [-5.705, 5.156, 7.386], [-3.811, 2.151, 7.411], [-7.473, -4.227, 7.375], [-7.933, 2.364, 7.418], [-2.03, 5.299, 7.523], [-1.909, -0.993, 7.493], [-5.857, -0.986, 7.466], [-5.526, -3.212, 8.182], [-1.898, 2.951, 8.528], [-0.464, 0.63, 8.673], [-5.831, 2.719, 8.437], [-3.903, 4.445, 8.593], [-3.904, -0.025, 8.504], [-7.63, 4.393, 8.528], [-7.55, 0.335, 8.664], [-7.757, -2.174, 8.599], [-3.727, 7.03, 8.826], [-5.711, 6.026, 9.427], [-1.763, 6.117, 9.602], [-1.635, 1.65, 10.414], [-5.465, -1.759, 10.238], [-5.87, 0.995, 10.188], [-2.288, 3.949, 10.48], [-5.826, 3.623, 10.422], [-1.444, -0.597, 10.74], [-7.004, -6.14, 10.694], [-5.514, -4.424, 10.777], [-9.521, 1.847, 9.1], [-7.676, -3.207, 10.869], [-7.687, 2.039, 11.056], [-3.611, 0.03, 10.739], [-4.028, 5.274, 10.981], [-2.713, -2.422, 10.944], [-7.581, -0.612, 11.02], [-3.892, 2.365, 10.958], [-1.867, 5.62, 12.292], [-5.31, -0.284, 12.418], [-4.709, -2.76, 12.418], [-2.275, 8.084, 12.264], [-6.052, 4.836, 12.484], [-0.869, 0.61, 12.575], [-5.685, 2.233, 12.467], [-1.407, 3.007, 12.55], [-3.752, 3.898, 12.966], [-8.056, 3.114, 13.08], [-7.181, -1.962, 12.952], [-2.795, -1.088, 13.003], [-6.643, -4.443, 13.118], [-7.608, 0.606, 13.224], [-4.213, 6.473, 13.229], [-3.273, 1.33, 13.182], [-2.538, 9.309, 14.542], [-1.594, 4.352, 14.522], [-4.96, -1.494, 14.52], [-5.91, 3.504, 14.552], [-1.117, 1.836, 14.623], [-2.062, 6.835, 14.495], [-5.43, 0.996, 14.559], [-6.409, 6.016, 14.57], [-8.317, 4.334, 15.292], [-7.35, -0.702, 15.291], [-3.026, 0.136, 15.304], [-3.987, 5.145, 15.288], [-6.881, -3.146, 15.265], [-7.842, 1.867, 15.322], [-3.512, 2.682, 15.274], [-4.483, 7.694, 15.316], [-1.346, 3.094, 16.693], [-2.303, 8.053, 16.695], [-5.67, 2.242, 16.7], [-4.715, -2.744, 16.702], [-0.863, 0.579, 16.698], [-1.832, 5.599, 16.688], [-5.198, -0.238, 16.699], [-6.161, 4.77, 16.707], [-8.081, 3.088, 17.461], [-7.111, -1.92, 17.457], [-2.793, -1.068, 17.468], [-3.757, 3.919, 17.451], [-6.636, -4.4, 17.48], [-7.594, 0.578, 17.487], [-3.272, 1.43, 17.479], [-4.237, 6.416, 17.487], [-2.548, 9.326, 18.833], [-1.584, 4.33, 18.832], [-4.955, -1.487, 18.858], [-5.922, 3.501, 18.843], [-1.106, 1.839, 18.847], [-2.065, 6.814, 18.856], [-5.428, 1.006, 18.869], [-6.406, 6.022, 18.87], [-8.323, 4.323, 19.626], [-7.345, -0.697, 19.627], [-3.038, 0.196, 19.637], [-3.99, 5.147, 19.626], [-6.872, -3.172, 19.658], [-7.824, 1.828, 19.631], [-3.512, 2.69, 19.626], [-4.488, 7.696, 19.618], [-1.329, 3.056, 21.01], [-2.291, 8.024, 20.969], [-5.652, 2.239, 21.02], [-4.728, -2.727, 21.058], [-0.883, 0.618, 20.992], [-1.83, 5.584, 21.031], [-5.207, -0.207, 21.042], [-6.17, 4.808, 20.984], [-8.01, 3.08, 21.763], [-7.088, -1.921, 21.826], [-2.811, -1.038, 21.757], [-3.676, 3.917, 21.828], [-6.629, -4.461, 21.836], [-7.634, 0.502, 21.799], [-3.262, 1.477, 21.821], [-4.237, 6.439, 21.756]]}, "structure_relaxed_in_r2scan": {"lattice_angstrom": [[-1.923, 9.993, 0.0], [-7.693, -6.662, 0.0], [3.487, 3.998, 37.007]], "species": ["Mo", "Mo", "Mo", "Mo", "Ni", "Ni", "Ni", "Ni", "Ni", "Si", "Ni", "Si", "Si", "Ni", "Ni", "Ni", "Si", "Si", "Si", "Si", "Ni", "Ni", "Ni", "Si", "Ni", "Ni", "Si", "Ni", "Ni", "Si", "Si", "Si", "Si", "Si", "Ni", "Ni", "Si", "Si", "Si", "Si", "Si", "Si", "Si", "Si", "Si", "Si", "Si", "Si", "Si", "Si", "Si", "Si", "Si", "Si", "Si", "Si", "Si", "Si", "Si", "Si", "Si", "Si", "Si", "Si", "Si", "Si", "Si", "Si", "Si", "Si", "Si", "Si", "Si", "Si", "Si", "Si", "Si", "Si", "Si", "Si", "Si", "Si", "Si", "Si", "Si", "Si", "Si", "Si", "Si", "Si", "Si", "Si", "Si", "Si", "Si", "Si", "Si", "Si", "Si", "Si", "Si", "Si", "Si", "Si", "Si", "Si", "Si", "Si", "Si", "Si", "Si", "Si", "Si", "Si", "Si", "Si", "Si", "Ni", "Si", "Ni", "Si", "Ni", "Si", "Ni", "Ni", "Ni", "Mo", "Ni", "Ni", "Ni", "Si", "Ni", "Si", "Ni", "Si", "Si", "Ni", "Si", "Ni", "Si", "Si", "Ni", "Ni", "Ni", "Ni", "Ni", "Ni", "Ni", "Ni", "Ni", "Ni", "Ni", "Ni", "Mo", "Mo", "Mo", "Mo", "Mo", "Mo", "Mo", "Mo", "Ni", "Ni", "Ni", "Ni", "Ni", "Ni", "Ni", "Ni", "Ni", "Ni", "Ni", "Ni", "Ni", "Ni", "Ni", "Ni", "Ni", "Ni", "Ni", "Ni", "Ni", "Ni", "Ni", "Ni", "Mo", "Mo", "Mo", "Mo", "Mo", "Mo", "Mo", "Mo", "Ni", "Ni", "Ni", "Ni", "Ni", "Ni", "Ni", "Ni", "Ni", "Ni", "Ni", "Ni", "Ni", "Ni", "Ni", "Ni", "Ni", "Ni", "Ni", "Ni", "Ni", "Ni", "Ni", "Ni", "Mo", "Mo", "Mo", "Mo"], "cartesian_positions_angstrom": [[-5.94, 5.291, -14.011], [-4.97, 0.326, -13.911], [-1.696, 6.288, -13.984], [-0.811, 1.263, -13.837], [-4.596, -2.2, -13.73], [-1.281, 3.781, -13.601], [-2.126, 8.746, -13.746], [-5.75, 2.861, -13.153], [-6.593, -3.742, -13.144], [-7.978, 3.851, -13.196], [-2.698, -0.563, -13.079], [-3.539, 4.426, -13.174], [-7.446, 1.116, -13.108], [-4.024, 6.874, -12.987], [-6.873, -1.197, -12.731], [-3.199, 1.988, -12.874], [-4.738, -1.247, -11.62], [-0.613, 3.039, -11.528], [-4.902, -4.149, -11.737], [-1.326, 5.282, -11.691], [-5.599, 0.904, -11.547], [-1.878, 7.441, -11.533], [-4.896, 4.85, -11.525], [-1.66, 0.75, -11.468], [-7.046, -5.404, -11.31], [-7.569, 2.447, -11.239], [-2.089, -1.662, -11.202], [-6.286, -2.818, -10.706], [-2.747, 3.627, -10.706], [-5.419, 2.979, -10.527], [-7.494, 0.164, -10.544], [-3.4, 6.013, -10.434], [-3.665, 1.326, -10.347], [-1.906, 9.386, -10.275], [-3.712, -2.874, -10.114], [-6.914, 4.688, -9.764], [-5.768, -3.315, -8.506], [-2.026, 3.349, -8.473], [-3.841, 0.128, -8.241], [-3.882, 6.609, -8.199], [-5.795, 3.339, -8.163], [-7.687, -0.046, -8.209], [-0.084, -0.073, -8.04], [-3.908, -2.163, -7.573], [-7.734, -2.302, -7.562], [-7.766, 4.475, -7.506], [-1.952, 1.201, -7.434], [-3.856, 4.399, -7.417], [-5.809, 1.112, -7.432], [-1.941, 7.692, -7.406], [-7.693, -2.221, -5.104], [-1.923, 7.773, -5.104], [-5.77, 1.11, -5.104], [-7.693, 4.442, -5.104], [-1.923, 1.11, -5.104], [-3.846, 4.442, -5.104], [-3.846, -2.221, -5.104], [-5.77, -1.11, -4.318], [-7.693, 2.221, -4.318], [-3.846, 2.221, -4.318], [-5.77, 5.552, -4.318], [-7.693, -4.442, -4.318], [-1.923, 5.552, -4.318], [-1.923, -1.11, -4.318], [-5.77, -1.11, -1.963], [-7.693, 2.221, -1.963], [-3.846, 2.221, -1.963], [-5.77, 5.552, -1.963], [-7.693, -4.442, -1.963], [-1.923, 5.552, -1.963], [-1.923, -1.11, -1.963], [-3.846, 0.0, -1.178], [-5.77, 3.331, -1.178], [-1.923, 3.331, -1.178], [-3.846, 6.662, -1.178], [-5.77, -3.331, -1.178], [-7.693, 0.0, -1.178], [-1.923, 9.993, -1.178], [-3.846, 0.0, 1.178], [-5.77, 3.331, 1.178], [-1.923, 3.331, 1.178], [-3.846, 6.662, 1.178], [-5.77, -3.331, 1.178], [-7.693, 0.0, 1.178], [-1.923, 9.993, 1.178], [-1.923, 1.11, 1.963], [-3.846, 4.442, 1.963], [-7.693, -2.221, 1.963], [-1.923, 7.773, 1.963], [-3.846, -2.221, 1.963], [-5.77, 1.11, 1.963], [-7.693, 4.442, 1.963], [-1.923, 1.11, 4.318], [-3.846, 4.442, 4.318], [-7.693, -2.221, 4.318], [-1.923, 7.773, 4.318], [-3.846, -2.221, 4.318], [-5.77, 1.11, 4.318], [-7.693, 4.442, 4.318], [-7.693, -4.442, 5.104], [-1.923, 5.552, 5.104], [-5.77, -1.11, 5.104], [-7.693, 2.221, 5.104], [-1.923, -1.11, 5.104], [-3.846, 2.221, 5.104], [-5.77, 5.552, 5.104], [-5.719, 5.191, 7.389], [-3.82, 2.132, 7.418], [-7.445, -4.298, 7.382], [-7.912, 2.346, 7.415], [-2.024, 5.245, 7.502], [-1.897, -1.004, 7.491], [-5.844, -1.009, 7.484], [-5.537, -3.234, 8.221], [-1.907, 2.936, 8.565], [-0.536, 0.632, 8.691], [-5.826, 2.7, 8.48], [-3.905, 4.428, 8.585], [-3.913, -0.045, 8.505], [-7.599, 4.345, 8.532], [-7.522, 0.308, 8.679], [-7.749, -2.255, 8.559], [-3.723, 7.06, 8.882], [-5.702, 6.023, 9.44], [-1.766, 6.069, 9.531], [-1.683, 1.634, 10.441], [-5.505, -1.755, 10.262], [-5.912, 0.994, 10.23], [-2.326, 3.935, 10.524], [-5.783, 3.62, 10.452], [-1.448, -0.611, 10.757], [-7.035, -6.103, 10.691], [-5.486, -4.446, 10.789], [-9.5, 1.853, 9.074], [-7.684, -3.308, 10.836], [-7.713, 2.071, 11.059], [-3.635, 0.008, 10.715], [-4.023, 5.295, 10.993], [-2.744, -2.399, 10.949], [-7.625, -0.628, 11.005], [-3.917, 2.322, 10.961], [-1.903, 5.644, 12.296], [-5.285, -0.275, 12.46], [-4.704, -2.744, 12.43], [-2.284, 8.137, 12.345], [-6.038, 4.866, 12.501], [-0.87, 0.61, 12.601], [-5.69, 2.231, 12.488], [-1.404, 3.015, 12.566], [-3.78, 3.898, 12.965], [-8.04, 3.13, 13.076], [-7.184, -1.959, 12.911], [-2.798, -1.08, 13.014], [-6.638, -4.414, 13.106], [-7.599, 0.601, 13.19], [-4.215, 6.49, 13.242], [-3.26, 1.342, 13.187], [-2.537, 9.324, 14.584], [-1.593, 4.357, 14.54], [-4.962, -1.489, 14.547], [-5.917, 3.507, 14.577], [-1.132, 1.842, 14.652], [-2.05, 6.842, 14.518], [-5.434, 1.004, 14.594], [-6.404, 6.022, 14.598], [-8.321, 4.342, 15.276], [-7.361, -0.694, 15.275], [-3.032, 0.137, 15.299], [-3.986, 5.155, 15.282], [-6.888, -3.128, 15.248], [-7.847, 1.866, 15.302], [-3.522, 2.692, 15.269], [-4.479, 7.708, 15.31], [-1.348, 3.093, 16.716], [-2.304, 8.046, 16.717], [-5.671, 2.242, 16.719], [-4.721, -2.75, 16.724], [-0.867, 0.599, 16.73], [-1.829, 5.609, 16.701], [-5.198, -0.224, 16.718], [-6.166, 4.784, 16.724], [-8.086, 3.091, 17.423], [-7.107, -1.916, 17.417], [-2.791, -1.064, 17.45], [-3.758, 3.924, 17.424], [-6.643, -4.4, 17.464], [-7.594, 0.584, 17.476], [-3.267, 1.438, 17.471], [-4.242, 6.414, 17.483], [-2.549, 9.327, 18.842], [-1.587, 4.334, 18.835], [-4.951, -1.477, 18.854], [-5.925, 3.508, 18.844], [-1.106, 1.848, 18.86], [-2.065, 6.81, 18.866], [-5.434, 1.012, 18.877], [-6.4, 6.034, 18.872], [-8.327, 4.321, 19.595], [-7.342, -0.715, 19.591], [-3.04, 0.193, 19.606], [-3.985, 5.14, 19.604], [-6.872, -3.153, 19.62], [-7.831, 1.847, 19.6], [-3.519, 2.707, 19.606], [-4.485, 7.713, 19.598], [-1.335, 3.052, 21.006], [-2.297, 8.015, 20.966], [-5.652, 2.232, 21.022], [-4.736, -2.72, 21.053], [-0.885, 0.653, 20.986], [-1.831, 5.585, 21.037], [-5.199, -0.188, 21.04], [-6.189, 4.837, 20.958], [-8.015, 3.074, 21.755], [-7.095, -1.928, 21.809], [-2.781, -1.024, 21.729], [-3.673, 3.931, 21.844], [-6.622, -4.453, 21.789], [-7.625, 0.489, 21.737], [-3.266, 1.474, 21.784], [-4.236, 6.444, 21.717]]}}, {"contact_face": "(001)", "contact_strains_percent": [4.3, -5.9], "area_angstrom2": 102.5, "formula": "Mo31Ni110Si137", "electron_barrier_eV": 0.58, "hole_barrier_eV": 0.54, "interface_energy_J_per_m2": -0.49, "depth_of_the_deepest_atom_whose_bonding_differs_from_the_bulks_angstrom": 4.0, "k_mesh": [4, 4, 1], "largest_force_eV_per_angstrom": 0.064, "relaxation_settled": true, "thickest_mixed_layer_angstrom": 4.0, "contact_atoms": 141, "contact_atoms_over_3.6_angstrom_from_the_semiconductors": 72, "structure_from_the_learned_potential": {"lattice_angstrom": [[-1.923, 9.993, 0.0], [-9.616, -3.331, 0.0], [3.935, 4.634, 40.957]], "species": ["Ni", "Mo", "Mo", "Mo", "Ni", "Mo", "Mo", "Ni", "Ni", "Ni", "Ni", "Ni", "Ni", "Ni", "Ni", "Si", "Ni", "Si", "Ni", "Ni", "Si", "Si", "Si", "Si", "Ni", "Si", "Ni", "Si", "Ni", "Si", "Ni", "Ni", "Ni", "Ni", "Ni", "Ni", "Si", "Si", "Si", "Si", "Si", "Ni", "Si", "Si", "Si", "Ni", "Si", "Si", "Si", "Si", "Si", "Si", "Si", "Si", "Si", "Si", "Si", "Si", "Si", "Si", "Si", "Si", "Si", "Si", "Si", "Si", "Si", "Si", "Si", "Si", "Si", "Si", "Si", "Si", "Si", "Si", "Si", "Si", "Si", "Si", "Si", "Si", "Si", "Si", "Si", "Si", "Si", "Si", "Si", "Si", "Si", "Si", "Si", "Si", "Si", "Si", "Si", "Si", "Si", "Si", "Si", "Si", "Si", "Si", "Si", "Si", "Si", "Si", "Si", "Si", "Si", "Si", "Si", "Si", "Si", "Si", "Si", "Si", "Si", "Si", "Si", "Si", "Si", "Si", "Si", "Si", "Si", "Si", "Si", "Si", "Si", "Si", "Si", "Si", "Si", "Si", "Si", "Si", "Si", "Si", "Si", "Si", "Si", "Si", "Si", "Si", "Si", "Si", "Si", "Si", "Si", "Si", "Si", "Si", "Si", "Ni", "Si", "Ni", "Ni", "Ni", "Ni", "Si", "Ni", "Mo", "Ni", "Si", "Ni", "Ni", "Si", "Ni", "Ni", "Si", "Ni", "Ni", "Si", "Si", "Si", "Si", "Ni", "Si", "Ni", "Si", "Ni", "Ni", "Ni", "Ni", "Ni", "Ni", "Ni", "Ni", "Mo", "Ni", "Ni", "Mo", "Mo", "Mo", "Ni", "Mo", "Mo", "Mo", "Mo", "Mo", "Mo", "Ni", "Ni", "Ni", "Ni", "Ni", "Ni", "Ni", "Ni", "Ni", "Ni", "Ni", "Ni", "Ni", "Ni", "Ni", "Ni", "Ni", "Ni", "Ni", "Ni", "Ni", "Ni", "Ni", "Ni", "Ni", "Ni", "Ni", "Ni", "Ni", "Ni", "Mo", "Mo", "Mo", "Mo", "Mo", "Mo", "Mo", "Mo", "Mo", "Mo", "Ni", "Ni", "Ni", "Ni", "Ni", "Ni", "Ni", "Ni", "Ni", "Ni", "Ni", "Ni", "Ni", "Ni", "Ni", "Ni", "Ni", "Ni", "Ni", "Ni", "Ni", "Ni", "Ni", "Ni", "Ni", "Ni", "Ni", "Ni", "Ni", "Ni", "Mo", "Mo", "Mo", "Mo", "Mo"], "cartesian_positions_angstrom": [[-3.599, 0.291, -14.82], [-10.859, 5.092, -14.67], [-1.764, 1.825, -14.627], [-5.422, -1.483, -14.599], [-2.924, 6.749, -14.652], [-4.869, 4.887, -14.61], [-7.877, 1.955, -14.423], [-9.779, 0.299, -14.413], [-8.979, 6.775, -14.205], [-8.481, 4.338, -13.808], [-5.158, 7.461, -13.808], [-3.942, 2.604, -13.776], [-5.697, 0.879, -13.697], [-9.303, -2.483, -13.642], [-10.309, 2.697, -13.677], [-2.356, 4.288, -13.681], [-7.625, -0.612, -13.541], [-6.918, 6.005, -13.559], [-3.508, 9.384, -13.612], [-6.222, 3.47, -13.053], [-3.788, -0.486, -12.822], [-3.699, 6.158, -12.695], [-9.883, 5.408, -12.437], [-9.362, 0.888, -12.21], [-2.326, 7.786, -11.947], [-7.391, -2.27, -11.928], [-2.514, 1.496, -11.94], [-8.36, 3.276, -11.851], [-7.102, 1.502, -11.77], [-4.777, 1.796, -11.765], [-5.707, 5.631, -11.675], [-3.805, 3.99, -11.695], [-5.696, -0.752, -11.54], [-1.744, 5.411, -11.511], [-9.6, -1.33, -11.442], [-4.893, 7.987, -11.297], [-1.214, -0.191, -11.286], [-7.084, 7.124, -10.692], [-1.756, 3.299, -10.689], [-5.978, 3.57, -10.664], [-7.77, -0.232, -10.555], [-10.664, 6.305, -10.555], [-10.215, 3.838, -10.471], [-3.64, -0.002, -10.401], [-3.661, 6.139, -10.382], [-5.723, 1.048, -9.731], [-11.504, 6.627, -8.438], [-7.665, 6.722, -8.379], [-5.818, 3.341, -8.309], [-1.889, 3.325, -8.31], [-7.718, -0.022, -8.216], [-9.67, 3.403, -8.227], [-3.824, 6.619, -8.118], [-3.819, 0.054, -8.098], [-7.696, -2.262, -7.492], [-7.714, 4.502, -7.504], [-1.821, 1.13, -7.48], [-9.631, 1.155, -7.485], [-3.839, 4.37, -7.461], [-5.776, 7.77, -7.455], [-1.941, 7.825, -7.418], [-5.809, 1.137, -7.427], [-7.693, -2.221, -5.104], [-9.616, 1.11, -5.104], [-5.77, 7.773, -5.104], [-5.77, 1.11, -5.104], [-7.693, 4.442, -5.104], [-1.923, 7.773, -5.104], [-1.923, 1.11, -5.104], [-3.846, 4.442, -5.104], [-5.77, -1.11, -4.318], [-7.693, 2.221, -4.318], [-3.846, 8.883, -4.318], [-3.846, 2.221, -4.318], [-5.77, 5.552, -4.318], [-9.616, 5.552, -4.318], [-9.616, -1.11, -4.318], [-1.923, 5.552, -4.318], [-5.77, -1.11, -1.963], [-7.693, 2.221, -1.963], [-3.846, 8.883, -1.963], [-3.846, 2.221, -1.963], [-5.77, 5.552, -1.963], [-9.616, 5.552, -1.963], [-9.616, -1.11, -1.963], [-1.923, 5.552, -1.963], [-3.846, 0.0, -1.178], [-5.77, 3.331, -1.178], [-1.923, 9.993, -1.178], [-1.923, 3.331, -1.178], [-3.846, 6.662, -1.178], [-7.693, 6.662, -1.178], [-7.693, 0.0, -1.178], [-9.616, 3.331, -1.178], [-3.846, 0.0, 1.178], [-5.77, 3.331, 1.178], [-1.923, 9.993, 1.178], [-1.923, 3.331, 1.178], [-3.846, 6.662, 1.178], [-7.693, 6.662, 1.178], [-7.693, 0.0, 1.178], [-9.616, 3.331, 1.178], [-1.923, 1.11, 1.963], [-3.846, 4.442, 1.963], [-7.693, -2.221, 1.963], [-9.616, 1.11, 1.963], [-1.923, 7.773, 1.963], [-5.77, 7.773, 1.963], [-5.77, 1.11, 1.963], [-7.693, 4.442, 1.963], [-1.923, 1.11, 4.318], [-3.846, 4.442, 4.318], [-7.693, -2.221, 4.318], [-9.616, 1.11, 4.318], [-1.923, 7.773, 4.318], [-5.77, 7.773, 4.318], [-5.77, 1.11, 4.318], [-7.693, 4.442, 4.318], [-9.616, -1.11, 5.104], [-1.923, 5.552, 5.104], [-5.77, -1.11, 5.104], [-7.693, 2.221, 5.104], [-9.616, 5.552, 5.104], [-3.846, 8.883, 5.104], [-3.846, 2.221, 5.104], [-5.77, 5.552, 5.104], [-9.602, 5.552, 7.424], [-7.691, 2.203, 7.446], [-3.86, 8.913, 7.458], [-1.952, 5.588, 7.458], [-5.749, 5.564, 7.468], [-9.596, -1.101, 7.48], [-3.894, 2.17, 7.48], [-5.768, -1.176, 7.499], [-1.966, 3.341, 8.151], [-9.613, 3.337, 8.167], [-11.527, 6.656, 8.222], [-5.794, 3.346, 8.226], [-7.657, -0.009, 8.278], [-3.851, 6.723, 8.294], [-3.877, -0.049, 8.323], [-7.681, 6.572, 8.323], [-9.325, 3.766, 10.43], [-2.113, 3.554, 10.446], [-0.13, 0.095, 10.559], [-5.91, 3.416, 10.567], [-7.977, 5.787, 10.596], [-3.655, 6.939, 10.642], [-7.575, -0.044, 10.65], [-3.874, -0.279, 10.699], [-9.615, 1.072, 11.18], [-2.104, 1.281, 11.332], [-4.039, 4.699, 11.496], [-7.455, -2.543, 11.502], [-1.652, 7.852, 11.578], [-9.376, -1.218, 11.632], [-5.67, 1.353, 11.631], [-7.88, 2.497, 11.716], [-3.827, 8.956, 11.727], [-5.776, -0.873, 11.811], [-6.471, 5.001, 12.142], [-6.593, 7.268, 12.485], [-4.432, 6.7, 12.835], [-1.807, 3.508, 12.892], [-11.068, 6.537, 12.88], [-9.667, 2.037, 13.378], [-8.465, 6.208, 13.413], [-7.569, -1.391, 13.442], [-8.078, 3.983, 13.482], [-2.052, 0.736, 13.518], [-6.093, 2.529, 13.531], [-3.86, 2.162, 13.587], [-10.465, 4.188, 13.66], [-4.266, 4.381, 13.714], [-2.389, 5.81, 13.769], [-4.837, 8.674, 13.926], [-9.741, -1.353, 13.986], [-6.259, 0.378, 14.005], [-5.301, -1.642, 14.394], [-5.02, 5.883, 15.177], [-4.048, 0.482, 15.126], [-9.443, 7.254, 15.195], [-8.247, 2.297, 15.125], [-3.249, 7.352, 15.187], [-6.568, 4.228, 15.198], [-10.11, 0.682, 15.22], [-11.19, 5.776, 15.272], [-2.253, 2.308, 15.326], [-8.909, 4.788, 15.56], [-2.824, 4.878, 15.909], [-7.876, -0.212, 15.987], [-6.152, 1.508, 16.048], [-5.463, 8.089, 16.094], [-4.491, 3.141, 16.086], [-1.801, -0.172, 16.103], [-10.575, 3.167, 16.076], [-9.65, -1.877, 16.179], [-7.284, 6.461, 16.25], [-10.209, 6.425, 17.496], [-1.415, 3.17, 17.482], [-4.888, -0.213, 17.408], [-4.089, 6.482, 17.521], [-7.564, 3.202, 17.399], [-6.645, -1.781, 17.508], [-9.241, 1.454, 17.383], [-3.159, 1.473, 17.459], [-2.354, 8.125, 17.439], [-5.814, 4.812, 17.508], [-8.026, 5.623, 18.397], [-8.813, -0.99, 18.318], [-4.575, 8.968, 18.308], [-1.855, 5.637, 18.28], [-5.351, 2.331, 18.314], [-6.332, 7.326, 18.364], [-7.077, 0.667, 18.275], [-0.929, 0.642, 18.328], [-9.761, 3.976, 18.292], [-3.617, 3.995, 18.298], [-9.388, 7.324, 19.696], [-10.155, 0.661, 19.672], [-4.008, 0.642, 19.642], [-3.228, 7.305, 19.688], [-6.685, 3.968, 19.686], [-5.738, -1.004, 19.693], [-8.421, 2.312, 19.64], [-2.289, 2.314, 19.67], [-11.126, 5.631, 19.669], [-4.976, 5.64, 19.713], [-8.908, 4.797, 20.518], [-9.687, -1.83, 20.499], [-5.438, 8.146, 20.534], [-2.755, 4.813, 20.508], [-6.205, 1.482, 20.505], [-7.177, 6.482, 20.592], [-7.943, -0.169, 20.539], [-1.796, -0.181, 20.555], [-10.634, 3.139, 20.548], [-4.48, 3.15, 20.582], [-10.26, 6.482, 21.872], [-1.429, 3.15, 21.895], [-4.861, -0.181, 21.903], [-4.1, 6.464, 21.922], [-7.543, 3.148, 21.888], [-6.608, -1.844, 21.943], [-9.295, 1.483, 21.929], [-3.147, 1.478, 21.955], [-2.38, 8.131, 21.927], [-5.82, 4.815, 21.99], [-8.052, 5.636, 22.774], [-8.822, -0.999, 22.757], [-4.579, 8.978, 22.796], [-1.899, 5.655, 22.78], [-5.336, 2.31, 22.821], [-6.29, 7.304, 22.795], [-7.074, 0.659, 22.766], [-0.927, 0.672, 22.753], [-9.771, 3.977, 22.749], [-3.621, 3.987, 22.847], [-9.44, 7.278, 24.117], [-10.216, 0.658, 24.117], [-3.993, 0.629, 24.196], [-3.257, 7.324, 24.167], [-6.657, 3.994, 24.168], [-5.749, -1.049, 24.095], [-8.414, 2.362, 24.083], [-2.301, 2.297, 24.175], [-11.139, 5.621, 24.056], [-4.937, 5.656, 24.242], [-8.905, 4.821, 24.966], [-9.689, -1.832, 24.934], [-5.42, 8.116, 25.04], [-2.776, 4.856, 25.068], [-6.219, 1.453, 24.998], [-7.175, 6.488, 24.956], [-7.974, -0.182, 24.969], [-1.74, -0.204, 24.987], [-10.7, 3.228, 24.989], [-4.478, 3.137, 25.136]]}, "structure_relaxed_in_r2scan": {"lattice_angstrom": [[-1.923, 9.993, 0.0], [-9.616, -3.331, 0.0], [3.993, 4.645, 40.963]], "species": ["Ni", "Mo", "Mo", "Mo", "Ni", "Mo", "Mo", "Ni", "Ni", "Ni", "Ni", "Ni", "Ni", "Ni", "Ni", "Si", "Ni", "Si", "Ni", "Ni", "Si", "Si", "Si", "Si", "Ni", "Si", "Ni", "Si", "Ni", "Si", "Ni", "Ni", "Ni", "Ni", "Ni", "Ni", "Si", "Si", "Si", "Si", "Si", "Ni", "Si", "Si", "Si", "Ni", "Si", "Si", "Si", "Si", "Si", "Si", "Si", "Si", "Si", "Si", "Si", "Si", "Si", "Si", "Si", "Si", "Si", "Si", "Si", "Si", "Si", "Si", "Si", "Si", "Si", "Si", "Si", "Si", "Si", "Si", "Si", "Si", "Si", "Si", "Si", "Si", "Si", "Si", "Si", "Si", "Si", "Si", "Si", "Si", "Si", "Si", "Si", "Si", "Si", "Si", "Si", "Si", "Si", "Si", "Si", "Si", "Si", "Si", "Si", "Si", "Si", "Si", "Si", "Si", "Si", "Si", "Si", "Si", "Si", "Si", "Si", "Si", "Si", "Si", "Si", "Si", "Si", "Si", "Si", "Si", "Si", "Si", "Si", "Si", "Si", "Si", "Si", "Si", "Si", "Si", "Si", "Si", "Si", "Si", "Si", "Si", "Si", "Si", "Si", "Si", "Si", "Si", "Si", "Si", "Si", "Si", "Si", "Si", "Si", "Ni", "Si", "Ni", "Ni", "Ni", "Ni", "Si", "Ni", "Mo", "Ni", "Si", "Ni", "Ni", "Si", "Ni", "Ni", "Si", "Ni", "Ni", "Si", "Si", "Si", "Si", "Ni", "Si", "Ni", "Si", "Ni", "Ni", "Ni", "Ni", "Ni", "Ni", "Ni", "Ni", "Mo", "Ni", "Ni", "Mo", "Mo", "Mo", "Ni", "Mo", "Mo", "Mo", "Mo", "Mo", "Mo", "Ni", "Ni", "Ni", "Ni", "Ni", "Ni", "Ni", "Ni", "Ni", "Ni", "Ni", "Ni", "Ni", "Ni", "Ni", "Ni", "Ni", "Ni", "Ni", "Ni", "Ni", "Ni", "Ni", "Ni", "Ni", "Ni", "Ni", "Ni", "Ni", "Ni", "Mo", "Mo", "Mo", "Mo", "Mo", "Mo", "Mo", "Mo", "Mo", "Mo", "Ni", "Ni", "Ni", "Ni", "Ni", "Ni", "Ni", "Ni", "Ni", "Ni", "Ni", "Ni", "Ni", "Ni", "Ni", "Ni", "Ni", "Ni", "Ni", "Ni", "Ni", "Ni", "Ni", "Ni", "Ni", "Ni", "Ni", "Ni", "Ni", "Ni", "Mo", "Mo", "Mo", "Mo", "Mo"], "cartesian_positions_angstrom": [[-3.601, 0.214, -14.838], [-10.867, 5.108, -14.671], [-1.803, 1.841, -14.614], [-5.434, -1.498, -14.605], [-2.915, 6.755, -14.612], [-4.91, 4.875, -14.604], [-7.884, 1.941, -14.455], [-9.833, 0.298, -14.371], [-8.967, 6.768, -14.185], [-8.496, 4.338, -13.831], [-5.168, 7.521, -13.858], [-3.979, 2.562, -13.796], [-5.698, 0.857, -13.724], [-9.318, -2.452, -13.632], [-10.298, 2.676, -13.671], [-2.415, 4.29, -13.686], [-7.621, -0.662, -13.596], [-6.915, 5.992, -13.569], [-3.516, 9.419, -13.634], [-6.257, 3.475, -13.005], [-3.781, -0.437, -12.808], [-3.772, 6.161, -12.704], [-9.866, 5.396, -12.433], [-9.372, 0.837, -12.186], [-2.34, 7.782, -12.014], [-7.425, -2.256, -11.907], [-2.497, 1.518, -11.941], [-8.417, 3.215, -11.9], [-7.105, 1.464, -11.784], [-4.775, 1.779, -11.771], [-5.725, 5.612, -11.666], [-3.819, 3.989, -11.729], [-5.671, -0.77, -11.542], [-1.778, 5.421, -11.536], [-9.597, -1.342, -11.355], [-4.999, 7.966, -11.311], [-1.288, -0.215, -11.284], [-7.147, 7.082, -10.692], [-1.777, 3.322, -10.684], [-5.981, 3.542, -10.665], [-7.739, -0.234, -10.526], [-10.74, 6.264, -10.589], [-10.243, 3.816, -10.482], [-3.622, -0.006, -10.4], [-3.664, 6.172, -10.396], [-5.672, 1.082, -9.721], [-11.504, 6.619, -8.434], [-7.684, 6.716, -8.374], [-5.836, 3.338, -8.312], [-1.907, 3.32, -8.313], [-7.734, -0.034, -8.2], [-9.679, 3.396, -8.224], [-3.841, 6.628, -8.133], [-3.846, 0.058, -8.094], [-7.705, -2.266, -7.482], [-7.723, 4.499, -7.501], [-1.835, 1.117, -7.485], [-9.644, 1.149, -7.486], [-3.863, 4.373, -7.468], [-5.797, 7.777, -7.46], [-1.947, 7.822, -7.417], [-5.828, 1.136, -7.413], [-7.693, -2.221, -5.104], [-9.616, 1.11, -5.104], [-5.77, 7.773, -5.104], [-5.77, 1.11, -5.104], [-7.693, 4.442, -5.104], [-1.923, 7.773, -5.104], [-1.923, 1.11, -5.104], [-3.846, 4.442, -5.104], [-5.77, -1.11, -4.318], [-7.693, 2.221, -4.318], [-3.846, 8.883, -4.318], [-3.846, 2.221, -4.318], [-5.77, 5.552, -4.318], [-9.616, 5.552, -4.318], [-9.616, -1.11, -4.318], [-1.923, 5.552, -4.318], [-5.77, -1.11, -1.963], [-7.693, 2.221, -1.963], [-3.846, 8.883, -1.963], [-3.846, 2.221, -1.963], [-5.77, 5.552, -1.963], [-9.616, 5.552, -1.963], [-9.616, -1.11, -1.963], [-1.923, 5.552, -1.963], [-3.846, 0.0, -1.178], [-5.77, 3.331, -1.178], [-1.923, 9.993, -1.178], [-1.923, 3.331, -1.178], [-3.846, 6.662, -1.178], [-7.693, 6.662, -1.178], [-7.693, 0.0, -1.178], [-9.616, 3.331, -1.178], [-3.846, 0.0, 1.178], [-5.77, 3.331, 1.178], [-1.923, 9.993, 1.178], [-1.923, 3.331, 1.178], [-3.846, 6.662, 1.178], [-7.693, 6.662, 1.178], [-7.693, 0.0, 1.178], [-9.616, 3.331, 1.178], [-1.923, 1.11, 1.963], [-3.846, 4.442, 1.963], [-7.693, -2.221, 1.963], [-9.616, 1.11, 1.963], [-1.923, 7.773, 1.963], [-5.77, 7.773, 1.963], [-5.77, 1.11, 1.963], [-7.693, 4.442, 1.963], [-1.923, 1.11, 4.318], [-3.846, 4.442, 4.318], [-7.693, -2.221, 4.318], [-9.616, 1.11, 4.318], [-1.923, 7.773, 4.318], [-5.77, 7.773, 4.318], [-5.77, 1.11, 4.318], [-7.693, 4.442, 4.318], [-9.616, -1.11, 5.104], [-1.923, 5.552, 5.104], [-5.77, -1.11, 5.104], [-7.693, 2.221, 5.104], [-9.616, 5.552, 5.104], [-3.846, 8.883, 5.104], [-3.846, 2.221, 5.104], [-5.77, 5.552, 5.104], [-9.61, 5.559, 7.427], [-7.694, 2.202, 7.436], [-3.873, 8.914, 7.449], [-1.958, 5.586, 7.446], [-5.774, 5.577, 7.468], [-9.606, -1.09, 7.489], [-3.901, 2.186, 7.482], [-5.777, -1.166, 7.506], [-1.971, 3.352, 8.162], [-9.618, 3.334, 8.15], [-11.542, 6.66, 8.218], [-5.809, 3.357, 8.214], [-7.663, -0.001, 8.296], [-3.856, 6.72, 8.269], [-3.877, -0.034, 8.315], [-7.698, 6.586, 8.354], [-9.346, 3.708, 10.413], [-2.172, 3.609, 10.467], [-0.167, 0.086, 10.556], [-5.948, 3.383, 10.547], [-8.066, 5.769, 10.615], [-3.634, 6.972, 10.599], [-7.615, -0.063, 10.672], [-3.848, -0.355, 10.672], [-9.63, 1.062, 11.272], [-2.131, 1.323, 11.311], [-4.111, 4.716, 11.464], [-7.513, -2.51, 11.467], [-1.648, 7.847, 11.566], [-9.445, -1.234, 11.608], [-5.731, 1.344, 11.635], [-7.892, 2.476, 11.726], [-3.81, 8.97, 11.702], [-5.765, -0.884, 11.77], [-6.505, 4.995, 12.137], [-6.568, 7.282, 12.472], [-4.398, 6.696, 12.768], [-1.83, 3.554, 12.925], [-11.091, 6.55, 12.902], [-9.666, 2.047, 13.442], [-8.48, 6.215, 13.322], [-7.562, -1.404, 13.438], [-8.102, 3.976, 13.502], [-2.073, 0.725, 13.475], [-6.072, 2.491, 13.562], [-3.841, 2.171, 13.584], [-10.473, 4.206, 13.652], [-4.299, 4.387, 13.685], [-2.405, 5.845, 13.723], [-4.841, 8.662, 13.902], [-9.759, -1.337, 13.926], [-6.221, 0.345, 13.958], [-5.293, -1.662, 14.384], [-4.941, 5.857, 15.191], [-4.008, 0.465, 15.116], [-9.409, 7.226, 15.17], [-8.176, 2.271, 15.144], [-3.215, 7.378, 15.166], [-6.534, 4.238, 15.169], [-10.053, 0.646, 15.24], [-11.142, 5.765, 15.302], [-2.204, 2.285, 15.312], [-8.865, 4.787, 15.583], [-2.792, 4.86, 15.844], [-7.796, -0.233, 15.988], [-6.094, 1.438, 16.037], [-5.406, 8.051, 16.061], [-4.446, 3.123, 16.059], [-1.749, -0.186, 16.093], [-10.529, 3.121, 16.025], [-9.59, -1.857, 16.116], [-7.235, 6.448, 16.222], [-10.183, 6.424, 17.518], [-1.375, 3.155, 17.483], [-4.836, -0.235, 17.411], [-4.037, 6.466, 17.521], [-7.508, 3.16, 17.399], [-6.586, -1.837, 17.488], [-9.184, 1.432, 17.399], [-3.117, 1.465, 17.462], [-2.303, 8.094, 17.427], [-5.772, 4.811, 17.477], [-7.99, 5.598, 18.373], [-8.768, -1.001, 18.296], [-4.527, 8.958, 18.294], [-1.81, 5.624, 18.25], [-5.31, 2.319, 18.297], [-6.272, 7.31, 18.348], [-7.013, 0.651, 18.277], [-0.886, 0.646, 18.297], [-9.701, 3.965, 18.242], [-3.575, 3.981, 18.282], [-9.349, 7.316, 19.702], [-10.112, 0.654, 19.672], [-3.967, 0.63, 19.644], [-3.195, 7.292, 19.686], [-6.644, 3.957, 19.68], [-5.697, -1.027, 19.687], [-8.38, 2.299, 19.642], [-2.253, 2.299, 19.672], [-11.096, 5.62, 19.667], [-4.942, 5.625, 19.712], [-8.878, 4.794, 20.494], [-9.648, -1.84, 20.476], [-5.401, 8.131, 20.528], [-2.721, 4.813, 20.492], [-6.167, 1.479, 20.498], [-7.143, 6.463, 20.582], [-7.902, -0.182, 20.544], [-1.76, -0.189, 20.554], [-10.593, 3.13, 20.538], [-4.439, 3.143, 20.581], [-10.223, 6.471, 21.874], [-1.392, 3.145, 21.879], [-4.827, -0.189, 21.883], [-4.068, 6.455, 21.916], [-7.509, 3.145, 21.875], [-6.563, -1.856, 21.946], [-9.256, 1.479, 21.92], [-3.111, 1.467, 21.95], [-2.344, 8.12, 21.922], [-5.786, 4.806, 21.982], [-8.019, 5.621, 22.77], [-8.784, -1.02, 22.735], [-4.545, 8.969, 22.79], [-1.865, 5.642, 22.759], [-5.31, 2.311, 22.812], [-6.262, 7.297, 22.788], [-7.029, 0.659, 22.751], [-0.893, 0.668, 22.736], [-9.737, 3.973, 22.733], [-3.583, 3.982, 22.828], [-9.38, 7.268, 24.133], [-10.166, 0.652, 24.105], [-3.97, 0.654, 24.202], [-3.205, 7.315, 24.185], [-6.625, 3.993, 24.171], [-5.697, -1.045, 24.098], [-8.387, 2.353, 24.084], [-2.279, 2.297, 24.181], [-11.116, 5.612, 24.064], [-4.914, 5.647, 24.248], [-8.886, 4.827, 24.984], [-9.641, -1.855, 24.94], [-5.381, 8.107, 25.036], [-2.748, 4.842, 25.054], [-6.197, 1.468, 25.029], [-7.138, 6.492, 24.958], [-7.908, -0.204, 24.916], [-1.725, -0.178, 24.955], [-10.65, 3.187, 24.974], [-4.459, 3.149, 25.117]]}}], "notes_on_the_results": {"notes": ["in all of its cells the two crystals have mixed, so the interface isn't abrupt: the barrier there is that of the mixed layer found, and not of the contact's own crystal and face, and the interface energy includes the heat of that reaction, as far as this thin cell and short search let it go", "the search could add or remove atoms at the chemical potentials given, as if from a reservoir, and the interface energy includes what that gained; had the two crystals been their only source, with pure elements left over, the same cells would give −0.43 J/m², or less if those elements reacted in turn"]}, "run_times": ["structure search with the learned potential PET-MAD, 4 runs (221 to 278 atoms): 1,126 to 1,928 s each on 16 vCPUs (AMD EPYC).", "r²SCAN relaxation in our DFT code, 2 runs (221 to 235 atoms): 285 to 1,033 s each on 16 vCPUs (AMD EPYC, Intel Xeon).", "r²SCAN single point in our DFT code (235 atoms): 816 s on 60 vCPUs (AMD EPYC).", "r²SCAN single point in our DFT code, 2 runs (221 to 278 atoms): 288 to 414 s each on 60 vCPUs (AMD EPYC).", "r²SCAN relaxation in our DFT code (278 atoms): 831 s on 60 vCPUs (AMD EPYC)."]}